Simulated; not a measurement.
{"formula": "TeSe2", "space_group": "R-3m", "property": "Seebeck coefficient against doping and temperature", "of": {"carriers": "electrons"}, "method": {"name": "Boltzmann equation at a constant relaxation time, on r²SCAN's bands with spin–orbit coupling and without rVV10", "program": "The DFT code and BoltzTraP2 26.3.1", "known_error": "In our tests on 18 doped crystals with gaps under 1 eV in r²SCAN, it missed 76 measured coefficients by 24 μV/K in the median, and nine in ten by under 100."}, "notes": ["BoltzTraP2 interpolated the bands from 367 k-points that symmetry leaves distinct, and misses further points near the edges by about 1 meV.", "The undoped values hang on the gap, and the coefficient above all on the assumption that electrons and holes have the same relaxation time.", "Each mass is that of one parabolic band with as many electrons and the same conductivity or Seebeck coefficient. Those are of the electrons alone, and count the undoped crystal's own among them.", "The values without an axis are for grains of all orientations side by side.", "While one sign of carrier conducts, the coefficient depends on how the relaxation time changes with energy, and not on its length. The second set of values has scattering in proportion to the density of states, which in doped crystals missed measurements by more, nearly always falling short, and sometimes had the wrong sign.", "Doping only moves the Fermi level in the static crystal's bands, which is crude at 10²¹ per cm³. Phonon drag and polarons are left out, and whether the crystal can be so doped or so heated isn't calculated."], "caution": "Some of these results are doubtful; see the notes after them.", "structure": {"cell": {"a": 3.92, "c": 20.69}, "sites": [["Te", "3a", 0, 0, 0], ["Se", "6c", 0, 0, 0.4141]], "relaxed_in": "r²SCAN+rVV10", "starting_structure": "a calculated one from the Open Quantum Materials Database"}, "values": {"net_doping_per_cm3": [1e+18, 1e+19, 1e+20, 1e+21], "seebeck_coefficient_microvolt_per_K": {"300 K": [-217, -114, -40, null], "600 K": [-66, -130, -89, null], "900 K": [-35, -67, -130, null]}, "seebeck_coefficient_with_scattering_by_density_of_states_microvolt_per_K": {"300 K": [-206, -66, 13, null], "600 K": [-143, -107, 4, null], "900 K": [-104, -94, -22, null]}, "seebeck_coefficient_by_axis_microvolt_per_K": {"a": {"300 K": [-226, -116, -42, null], "600 K": [-93, -142, -91, null], "900 K": [-63, -91, -132, null]}, "c": {"300 K": [-149, -102, -10, null], "600 K": [105, -29, -61, null], "900 K": [151, 109, -100, null]}}, "conductivity_over_relaxation_time_1e18_per_ohm_m_s": {"300 K": [0.21, 1.5, 9.7, null], "600 K": [1.2, 1.8, 8.8, null], "900 K": [3.2, 3.4, 8.0, null]}, "conductivity_over_relaxation_time_by_axis_1e18_per_ohm_m_s": {"a": {"300 K": [0.27, 2.0, 14, null], "600 K": [1.6, 2.4, 12, null], "900 K": [4.2, 4.5, 11, null]}, "c": {"300 K": [0.076, 0.48, 1.8, null], "600 K": [0.5, 0.57, 1.7, null], "900 K": [1.3, 1.2, 1.7, null]}}, "undoped_seebeck_coefficient_microvolt_per_K": {"300 K": -115, "600 K": -53, "900 K": -30}, "undoped_seebeck_coefficient_with_scattering_by_density_of_states_microvolt_per_K": {"300 K": -266, "600 K": -147, "900 K": -105}, "undoped_seebeck_coefficient_by_axis_microvolt_per_K": {"a": {"300 K": -147, "600 K": -82, "900 K": -59}, "c": {"300 K": 66, "600 K": 123, "900 K": 155}}, "undoped_conductivity_over_relaxation_time_1e18_per_ohm_m_s": {"300 K": 0.11, "600 K": 1.2, "900 K": 3.2}, "undoped_conductivity_over_relaxation_time_by_axis_1e18_per_ohm_m_s": {"a": {"300 K": 0.14, "600 K": 1.5, "900 K": 4.1}, "c": {"300 K": 0.051, "600 K": 0.5, "900 K": 1.3}}, "undoped_carriers_of_each_sign_per_cm3": {"300 K": 5.3e+17, "600 K": 6.7e+18, "900 K": 2.3e+19}, "fermi_level_above_the_conduction_band_bottom_eV": {"300 K": [-0.01, 0.08, 0.29, null], "600 K": [0.02, 0.06, 0.26, null], "900 K": [0.05, 0.07, 0.22, null]}, "conductivity_mass_in_electron_masses": {"300 K": [0.17, 0.19, 0.29, null], "600 K": [0.21, 0.22, 0.32, null], "900 K": [0.28, 0.29, 0.37, null]}, "seebeck_mass_in_electron_masses": {"300 K": [0.19, 0.2, 0.29, null], "600 K": [0.22, 0.22, 0.34, null], "900 K": [0.3, 0.3, 0.41, null]}, "highest_power_factor_over_relaxation_time_1e10_W_per_m_K2_s": {"300 K": 5.1, "600 K": 14, "900 K": 23}, "doping_at_that_power_factor_per_cm3": {"300 K": 6e+20, "600 K": 6e+20, "900 K": 6e+20}, "seebeck_coefficient_at_that_power_factor_microvolt_per_K": {"300 K": -43, "600 K": -69, "900 K": -93}, "with_a_coefficient_of_at_least_100_microvolt_per_K": {"highest_power_factor_over_relaxation_time_1e10_W_per_m_K2_s": {"300 K": 2.0, "600 K": 6.3, "900 K": 23}, "doping_at_that_power_factor_per_cm3": {"300 K": 9e+18, "600 K": 6e+19, "900 K": 4e+20}, "seebeck_coefficient_at_that_power_factor_microvolt_per_K": {"300 K": -123, "600 K": -101, "900 K": -101}}, "gap_of_these_bands_eV": 0.17}, "ground_state": {"method": "r²SCAN+rVV10", "program": "dft", "energy_above_hull_meV_per_atom": 48, "magnetic_order": "none"}, "notes_on_the_results": {"notes": ["The undoped crystal's own electrons and holes change the coefficient by 10 μV/K or more up to 10¹⁸ per cm³ at 300 K, up to 10¹⁹ at 600 K and up to 10²⁰ at 900 K, and the second set's often at heavier doping and lower temperature too. Those values hang on the gap, and on giving electrons and holes the same relaxation time. r²SCAN usually makes a gap too narrow. HSE06 gives these bands a gap of 0.32 eV.", "The bands have a gap of 0.17 eV, against a gap of 0.25 eV without spin–orbit coupling.", "Within 0.3 eV of their bottom, the conduction bands have minima at the zone-boundary point k = (0, 0, 1.5) (one valley). Here k is in the reciprocal axes of the conventional cell. Valleys with a barrier of under 15 meV between them count as one.", "A null Seebeck coefficient at one doping is where the Fermi level would lie over 0.5 eV beyond the gap, which wasn't calculated.", "The highest power factor is sought among the dopings of 10¹⁷ to 10²¹ per cm³ that give the coefficient the carriers' own sign, and leave the Fermi level within 0.5 eV of the gap. At 300, 600 and 900 K its coefficient is under 100 μV/K in size, so the carriers' own conduction of heat would leave a poor thermoelectric.", "The remaining notes are on the crystal's structure and ground state.", "The crystal lies 48 meV per atom above another structure of this formula, one from the Materials Project in space group C2, whose strongest bonds, judged by their lengths, form chains.", "In r²SCAN+rVV10, a gap as narrow as this crystal's is often half the real one, or less."]}, "run_times": {"this_property": ["r²SCAN single point, 2 runs (3 atoms): 4 s (108 k-points) and 6 s (500 k-points) on 4 vCPUs (AMD EPYC).", "r²SCAN single point with band energies, 3 runs (3 atoms, 256 k-points): from 8 s (bands at 156 k-points) to 13 s (bands at 37 k-points) on 4 vCPUs, summing to 30 s.", "r²SCAN+SOC single point with band energies, 2 runs (3 atoms, 242 k-points): 10 s (bands at 8 k-points) and 16 s (bands at 58 k-points) on 4 vCPUs (AMD EPYC).", "r²SCAN+SOC single point with band energies, 2 runs (3 atoms, 242 k-points): 10 s (bands at 168 k-points) and 10 s (bands at 169 k-points) on 16 vCPUs (AMD EPYC).", "BoltzTraP2, band interpolation and Boltzmann transport (3 atoms, 4 bands, 367 irreducible k-points): 26 s on 4 vCPUs (AMD EPYC).", "BoltzTraP2, band interpolation and search for valleys (3 atoms, 4 bands, 367 irreducible k-points): 22 s on 4 vCPUs (AMD EPYC).", "Together these used 13 vCPU-minutes."]}}